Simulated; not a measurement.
{"formula": "Ba3YbNb2O9", "space_group": "P-3m1", "property": "magnetic ground state among collinear orders", "method": {"name": "r²SCAN", "program": "dft", "known_error": "On compounds of Ce, Yb and the actinides in our tests, it told rightly whether a magnet has a net moment or is an antiferromagnet in 29 of 41, and gave moments to 30 of 43 that have no magnetic order. Its competing phases and elements may have used any of our builds. Put on one zero, their energies agreed within 0.13 meV per atom in nine of ten, but about one magnetic run in fifty ended in another state."}, "notes": ["The moments are spins alone, and a site's is that within a sphere whose radius is about 0.4 of its atom's shortest bond.", "The values with spin–orbit coupling rest on a further run, with no atom moved and the spins started along c. All the others leave it out.", "r²SCAN binds trivalent Yb too weakly, by about 0.6 eV for each Yb atom beyond its usual error, and divalent YbCl₂ by 0.4, in our tests against measurement. It also puts Yb's filled 4f levels too high, which narrows the gap of a compound of divalent Yb or closes it.", "r²SCAN can give a metal moments that are too large, or that the real one lacks, and can choose the wrong order."], "caution": "Some of these results are doubtful; see the notes after them.", "structure": {"cell": {"a": 5.91, "c": 7.263}, "sites": [["Ba", "1a", 0, 0, 0], ["Ba", "2d", "1/3", "2/3", 0.3292], ["Yb", "1b", 0, 0, 0.5], ["Nb", "2d", "1/3", "2/3", 0.8324], ["O", "3e", 0.5, 0, 0], ["O", "6i", 0.1758, 0.8242, 0.683]], "relaxed_in": "r²SCAN", "starting_structure": "a guess, made by putting other elements into another crystal's structure, and relaxing or resizing it with learned potentials"}, "values": {"magnetic_order": "ferrimagnetic", "kind_of_order_is_decided_in_this_method": false, "net_moment_μB_per_formula_unit": 0.07, "magnetisation_T": 0.004, "site_moments_μB": {"Yb": 0.44, "Nb": -0.08}, "spin_polarisation_at_fermi_level_percent": -73, "with_spin_orbit": {"sizes_of_spin_moments_μB": {"Yb": 0.31}, "net_spin_moment_μB_per_formula_unit": 0.07}, "without_it_on_the_same_k_points": {"sizes_of_spin_moments_μB": {"Yb": 0.44}, "net_spin_moment_μB_per_formula_unit": 0.17}, "list_of_orders": [{"order": "parallel spins on Yb", "energy_meV_per_magnetic_atom": 0}, {"order": "spins opposed in 2/3 of the Yb–Yb pairs at 5.91 Å and all at 7.26 Å", "energy_meV_per_magnetic_atom": 1.0}, {"order": "spins opposed in 2/3 of the Yb–Yb pairs at 5.91 Å and none at 7.26 Å", "energy_meV_per_magnetic_atom": 1.8}, {"order": "spins opposed in none of the Yb–Yb pairs at 5.91 Å and all at 7.26 Å", "energy_meV_per_magnetic_atom": 5.8}]}, "ground_state": {"method": "r²SCAN", "program": "dft", "energy_above_hull_meV_per_atom": 0}, "notes_on_the_results": {"notes": ["Another order lies about as low in the rougher runs, and the net moment is small, so the kind of order isn't decided.", "By their coarse meshes of k-points, the list's energies can be several meV off.", "The polarisation is averaged over about 0.1 eV, and is negative since it favours the minority spin.", "The sites' moments are largely cancelled by an opposed spin that is spread over the other atoms and between them.", "This is the lowest state found from 14 collinear starts. The list's distances and energies, per Yb, are from rougher runs with fewer k-points, on the structure relaxed from parallel spins. With the full k-points, and relaxed only where that promised a gain, the best other state whose large spins aren't parallel lies 4.8 meV per Yb higher. The list leaves out further states, from +11.7 up.", "It isn't a half-metal: the majority spin has a gap of 0.83 eV, but the Fermi level lies 0.10 eV above it.", "With an open 4f shell on Yb, the crystal may really have a gap: in our tests r²SCAN left none in NaYbS₂, to which HSE06 gave 2.2 eV."]}}